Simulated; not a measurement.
{"formula": "Ba8RhPt2In", "space_group": "P2/m", "property": "electric field gradients and quadrupole couplings", "method": {"name": "r²SCAN", "program": "dft", "known_error": "These runs use's own PAW data, which differ from the ground state's."}, "notes": ["The gradients are for atoms at rest. Vzz is the tensor's principal value of largest size. A coupling is the size of eQVzz/h, for the isotope's tabulated quadrupole moment Q (Stone, IAEA, INDC(NDS)-0833, 2021). A site's number counts its element's sites in the structure's order.", "Spin–orbit coupling is left out, which can move the gradients at and beside Pt and In. In our tests it moved some heavy elements' by next to nothing, and Bi's in Bi₂Se₃ by over half.", "At Ba1, Ba2, Ba3, Rh and In, a coarser mesh of k-points may change the gradient by up to a quarter, or by 0.04 × 10²¹ V/m² where it is small.", "We haven't compared a gradient at Pt with measurement, so the known error doesn't cover it."], "caution": "Some of these results are doubtful; see the notes after them.", "values": {"sites": {"Ba1": {"Vzz_1e21_V_per_m2": 6.81, "asymmetry": 0.59, "isotope": "137Ba", "quadrupole_coupling_size_MHz": 38.9, "highest_NQR_line_MHz": 20.5}, "Ba2": {"Vzz_1e21_V_per_m2": 8.88, "asymmetry": 0.1, "isotope": "137Ba", "quadrupole_coupling_size_MHz": 50.7, "highest_NQR_line_MHz": 25.4}, "Ba3": {"Vzz_1e21_V_per_m2": 5.45, "asymmetry": 0.98, "isotope": "137Ba", "quadrupole_coupling_size_MHz": 31.1, "highest_NQR_line_MHz": 17.9}, "Rh": {"Vzz_1e21_V_per_m2": -2.04, "asymmetry": 0.97}, "Pt": {"Vzz_1e21_V_per_m2": -7.05, "asymmetry": 0.4, "Vzz_axis": "at 89° to its shortest bond (to Ba)"}, "In": {"Vzz_1e21_V_per_m2": 7.14, "asymmetry": 0.77, "isotope": "115In", "quadrupole_coupling_size_MHz": 133, "highest_NQR_line_MHz": 21.1}}}, "structure": {"cell": {"a": 7.565, "b": 9.728, "c": 7.587, "beta": 91.72}, "sites": [["Ba", "2m", 0.2932, 0, 0.7009], ["Ba", "2n", 0.3165, 0.5, 0.6772], ["Ba", "4o", 0.2049, 0.2214, 0.1989], ["Rh", "1a", 0, 0, 0], ["Pt", "2l", 0.5, 0.2436, 0.5], ["In", "1b", 0, 0.5, 0]], "relaxed_in": "r²SCAN", "starting_structure": "a calculated one from the Alexandria database"}, "ground_state": {"method": "r²SCAN", "program": "dft", "energy_above_hull_meV_per_atom": 64, "magnetic_order": "none", "kind_of_order_is_decided_in_this_method": false}, "notes_on_the_results": {"notes": ["By Löwdin's projections in the DFT code, Pt's d orbitals hold 9.23 electrons, and dxy + dx²−y² − (dxz + dyz)/2 − dz² is −0.02, with z along the axis of Vzz. These counts move charge from anions to cations, so they compare only between sites with like neighbours, and to about 0.03 electron. A positive imbalance makes Vzz more positive, but uneven p orbitals, which aren't counted, often outweigh it.", "The gradient at Pt is what is left of large parts that cancel.", "Where the asymmetry is near 1, Vzz's sign and axis say little.", "The remaining notes are on the crystal's structure and ground state.", "The crystal's structure is within 0.1 Å of space group Cmmm."]}, "run_times": {"this_property": ["r²SCAN single point with electric field gradients (12 atoms, 360 k-points): 4.4 min on 4 vCPUs (Intel Xeon).", "r²SCAN single point with electric field gradients on a coarser k-mesh as a check (12 atoms, 168 k-points): 1.8 min on 4 vCPUs (Intel Xeon).", "r²SCAN single point (12 atoms, 168 k-points): 26 s on 16 vCPUs (AMD EPYC).", "Together these used 32 vCPU-minutes."]}}